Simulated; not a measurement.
{"material": "P-6m2 TaN(10-10) on Pm-3m TaIr₃(100)", "family": "joints between two conductors", "design": {"substrate": "TaIr3", "film": "TaN P-6m2", "fit": 1}, "method": "One abrupt interface between two stoichiometric slabs in vacuum, at 0 K, with the film strained to the substrate. Indices are on the axes of each space group's standard setting. Each crystal was relaxed beforehand in r²SCAN+rVV10 in VASP. The learned potential PET-MAD ranked its faces and endings, and with D3 chose the arrangement, and but for magnetic metals and some other magnets set the film's thinning and inner displacements and each slab's far face, which DFT holds as they are. r²SCAN+rVV10 in our DFT code (PAW, 480 eV, dipole correction) relaxed up to 6 Å on each side of the interface, and the same atoms of each slab alone, for up to three pairs of endings. The values are those of the pair with the highest work of separation less the cost of its two cuts, which is the potential's less what the bare slabs gain in DFT.", "check_against_measurements": {"summary": "The works were compared with published values for 30 pairs. The 6 pairs of solid elements, whose values rest on estimated surface energies, were 0.27 J/m² off (root mean square), but the 24 of a metal on a carbide, nitride or boride, mostly measured as liquid drops and then raised by 28% (the median by which the solid metals' calculated surface energies exceed their liquids' measured surface tensions), were 1.3 J/m² too high on average, and their differences hardly beat predicting none (1.15 against 1.26 J/m²). The work functions of 41 faces, nearly all of elements, were 0.31 eV off, and 0.11 eV too low on average. Works between other compounds, and the distance, are unchecked. About a fifth of the library was added after this comparison: most of its magnets, ordered alloys and semimetals, every crystal of over 24 atoms, and those with Pr, Nd or a noble gas.", "properties": {"work of separation": {"bar": "missed, with an error in a change of 1.18 J/m², against a bar of 0.45 and 1.44 for predicting no change", "least_change_taken_as_resolved": "1.45 J/m²"}, "contact potential": {"bar": "missed, with an error in a change of 0.41 eV, against a bar of 0.30 and 0.82 for predicting no change", "least_change_taken_as_resolved": "0.45 eV"}}}, "warnings": ["Nothing tests whether the two crystals would react, or whether this interface could be grown. Other faces, endings or oxygen contents can give very different values."], "substrate": {"formula": "TaIr3", "space_group": "Pm-3m", "lattice_lengths_A": [3.886, 3.886, 3.886], "face": "(100)", "cells_in_the_ending": 1, "outer_planes_before_relaxing": "TaIr, Ir₂ at 1.9 Å", "bare_work_function_eV": 5.14}, "film": {"formula": "TaN", "space_group": "P-6m2", "lattice_lengths_A": [2.931, 2.931, 2.881], "face": "(10-10)", "cells_in_the_ending": 1, "outer_planes_before_relaxing": "N, Ta at 0.8 Å, N at 2.5 Å", "note": "The lattice lengths are the unstrained crystal's, and the bare levels the strained film's.", "bare_work_function_eV": 5.49}, "fit": "9 cells of TaN(10-10) on 5 of TaIr₃(100), with [1-210] along [012], in 75.5 Å² and 150 atoms; the film is strained by +0.5% and −1.2% in the plane and +0.4% along its normal", "values": {"work_of_separation_J_per_m2": 3.54, "shortest_distance_across_A": 2.03, "contact_potential_eV": 0.35}, "standard_errors": {}, "definitions": {"work_of_separation_J_per_m2": "The energy to part the interface into two relaxed slabs, with the film still strained.", "shortest_distance_across_A": "The shortest distance between an atom of the substrate and one of the film.", "contact_potential_eV": "The film's work function less the substrate's, on the bare faces that join."}, "search": ["the learned potential PET-MAD, with D3's dispersion, relaxed 32 placings of 2 pairs of endings, and has a work of separation of 3.50 J/m² for this one", "TaIr₃ ends, before relaxing and in one cell of its face, in TaIr, Ir₂ at 1.9 Å", "TaN ends, before relaxing and in one cell of its face, in N, Ta at 0.8 Å, N at 2.5 Å"], "other_endings": ["in the same DFT with TaIr₃ ending in Ir₂, TaIr at 1.9 Å, which ranks 0.34 J/m² behind: contact potential +0.46 eV and work of separation 3.17 J/m² (its joined cell's furthest atom, of Ir, moved 0.22 Å)"], "bonding": "shortest distance across 2.03 Å (N–Ta, the film's atom first); contacts within 1.17 times their covalent radii and 0.7 Å of both atoms' shortest: N–Ta 11.9 per nm² at 2.03–2.80 Å, N–Ir 5.3 per nm² at 2.10 Å, Ta–Ir 1.3 per nm² at 2.89 Å", "structure": {"cell_A": [[3.886, 7.772, 0.0], [-7.772, 3.886, 0.0], [0.0, 0.0, 35.84]], "symbols": "Ir Ir Ta Ir Ir Ir Ta Ir Ir Ir Ta Ir Ir Ir Ta Ir Ir Ir Ta Ir Ir Ir Ta Ir Ir Ir Ta Ir Ir Ir Ta Ir Ir Ir Ta Ir Ir Ir Ta Ir Ir Ir Ta Ir Ir Ir Ta Ir Ir Ir Ta Ir Ir Ir Ta Ir Ir Ir Ta Ir Ta N Ta N Ta N Ta N Ta N Ta N Ta N Ta N Ta N Ta N Ta N Ta N Ta N Ta N Ta N Ta N Ta N Ta N Ta N Ta N Ta N Ta N Ta N Ta N Ta N Ta N Ta N Ta N Ta N Ta N Ta N Ta N Ta N Ta N Ta N Ta N Ta N Ta N Ta N Ta N Ta N Ta N Ta N Ta N Ta N", "substrate_atoms": 60, "positions_from_the_learned_potential_A": [[-3.88, 5.83, 6.68], [-1.94, 3.88, 6.68], [-3.88, 3.89, 8.47], [-1.94, 5.83, 8.51], [-3.89, 5.83, 10.48], [-1.94, 3.89, 10.48], [-3.89, 3.87, 12.38], [-1.94, 5.83, 12.42], [-3.94, 5.86, 14.34], [-1.97, 3.83, 14.34], [-3.92, 4.12, 16.33], [-1.94, 5.83, 16.03], [-3.88, 9.72, 6.68], [-1.94, 7.77, 6.68], [-3.88, 7.77, 8.47], [-1.94, 9.71, 8.51], [-3.89, 9.71, 10.48], [-1.94, 7.77, 10.48], [-3.9, 7.78, 12.38], [-1.95, 9.73, 12.42], [-3.85, 9.71, 14.4], [-1.91, 7.83, 14.34], [-3.66, 7.82, 16.35], [-1.85, 9.75, 16.31], [0.0, 1.94, 6.68], [-5.82, 3.88, 6.68], [-7.77, 3.89, 8.47], [-5.83, 5.83, 8.51], [0.0, 1.94, 10.48], [-5.83, 3.89, 10.48], [3.89, 7.77, 12.37], [-5.85, 5.82, 12.42], [-0.03, 1.94, 14.39], [-5.83, 3.92, 14.39], [-3.89, 11.65, 16.26], [-5.86, 5.91, 16.31], [0.0, 5.83, 6.68], [-5.82, 7.77, 6.68], [0.0, 3.89, 8.47], [1.94, 5.83, 8.51], [0.0, 5.83, 10.48], [1.94, 3.89, 10.48], [0.02, 3.88, 12.38], [1.96, 5.84, 12.42], [0.06, 5.8, 14.34], [1.94, 3.88, 14.35], [-0.23, 3.84, 16.35], [1.96, 5.74, 16.31], [-3.88, 1.94, 6.68], [1.95, 7.77, 6.68], [0.0, 7.77, 8.47], [-1.94, 1.94, 8.51], [0.0, 9.71, 10.48], [1.94, 7.77, 10.48], [0.0, 7.79, 12.38], [-1.94, 1.92, 12.42], [-3.89, 1.94, 14.35], [1.94, 7.74, 14.39], [0.04, 7.55, 16.33], [-2.03, 1.91, 16.31], [-0.64, 1.93, 29.16], [-3.88, 11.65, 28.32], [2.6, 8.4, 26.63], [-4.53, 10.35, 25.78], [-0.64, 1.93, 24.09], [-3.88, 11.64, 23.24], [2.6, 8.4, 21.54], [-4.53, 10.35, 20.71], [1.94, 7.11, 18.96], [-3.88, 11.65, 18.29], [0.65, 4.52, 29.16], [-6.47, 6.46, 28.32], [0.01, 3.22, 26.63], [-7.12, 5.16, 25.78], [0.65, 4.52, 24.09], [-6.47, 6.46, 23.24], [0.01, 3.22, 21.55], [-7.12, 5.16, 20.71], [-0.65, 1.93, 18.96], [1.27, 2.6, 18.24], [1.95, 7.11, 29.16], [-5.17, 9.05, 28.32], [1.3, 5.81, 26.63], [-5.83, 7.76, 25.78], [1.95, 7.11, 24.09], [-5.18, 9.05, 23.24], [1.3, 5.82, 21.54], [-5.82, 7.76, 20.72], [0.7, 4.58, 19.01], [-5.14, 9.03, 18.23], [-5.82, 4.52, 29.16], [-1.29, 10.35, 28.32], [-2.58, 10.99, 26.63], [-1.94, 9.05, 25.78], [-5.83, 4.52, 24.09], [-1.29, 10.35, 23.24], [-2.59, 10.99, 21.54], [-1.97, 9.06, 20.72], [-3.23, 9.69, 18.96], [-5.16, 2.6, 18.24], [-4.53, 7.11, 29.16], [-3.88, 5.17, 28.32], [-5.18, 5.81, 26.63], [-4.53, 3.87, 25.78], [-4.53, 7.11, 24.09], [-3.88, 5.17, 23.24], [-5.18, 5.8, 21.54], [-4.53, 3.86, 20.72], [-5.82, 4.52, 18.96], [-3.85, 5.02, 18.3], [-3.23, 9.7, 29.16], [-2.58, 7.76, 28.32], [-3.88, 8.4, 26.63], [-3.24, 6.46, 25.78], [-3.24, 9.7, 24.09], [-2.59, 7.76, 23.24], [-3.89, 8.4, 21.55], [-3.25, 6.45, 20.71], [-4.57, 7.04, 19.01], [-2.72, 7.73, 18.3], [-3.23, 3.23, 29.16], [1.3, 9.05, 28.32], [0.01, 9.7, 26.63], [0.65, 7.76, 25.78], [-3.24, 3.22, 24.09], [1.3, 9.05, 23.24], [0.0, 9.7, 21.55], [0.65, 7.77, 20.72], [-0.69, 8.44, 19.02], [1.27, 9.02, 18.23], [-1.94, 5.82, 29.16], [-1.29, 3.87, 28.32], [-2.58, 4.52, 26.63], [-1.94, 2.57, 25.78], [-1.94, 5.81, 24.09], [-1.29, 3.87, 23.24], [-2.58, 4.52, 21.54], [-1.92, 2.57, 20.72], [-3.19, 3.18, 19.02], [-1.15, 3.9, 18.3], [-0.64, 8.41, 29.16], [0.01, 6.46, 28.32], [-1.29, 7.11, 26.63], [-0.65, 5.16, 25.78], [-0.64, 8.4, 24.09], [0.0, 6.46, 23.24], [-1.3, 7.11, 21.54], [-0.63, 5.18, 20.71], [-1.94, 5.81, 18.87], [-0.02, 6.6, 18.3]], "relaxed_positions_A": [[-3.88, 5.83, 6.68], [-1.94, 3.88, 6.68], [-3.88, 3.89, 8.47], [-1.94, 5.83, 8.51], [-3.89, 5.83, 10.48], [-1.94, 3.89, 10.48], [-3.89, 3.88, 12.39], [-1.94, 5.83, 12.41], [-3.94, 5.86, 14.36], [-1.97, 3.83, 14.35], [-3.93, 4.14, 16.32], [-1.94, 5.83, 16.03], [-3.88, 9.72, 6.68], [-1.94, 7.77, 6.68], [-3.88, 7.77, 8.47], [-1.94, 9.71, 8.51], [-3.89, 9.71, 10.48], [-1.94, 7.77, 10.48], [-3.89, 7.78, 12.39], [-1.94, 9.73, 12.42], [-3.86, 9.72, 14.4], [-1.92, 7.82, 14.35], [-3.63, 7.83, 16.35], [-1.82, 9.75, 16.34], [0.0, 1.94, 6.68], [-5.82, 3.88, 6.68], [-7.77, 3.89, 8.47], [-5.83, 5.83, 8.51], [0.0, 1.94, 10.48], [-5.83, 3.89, 10.48], [3.89, 7.77, 12.39], [-5.84, 5.83, 12.42], [-0.03, 1.93, 14.4], [-5.83, 3.91, 14.4], [-3.88, 11.65, 16.28], [-5.85, 5.95, 16.34], [0.0, 5.83, 6.68], [-5.82, 7.77, 6.68], [0.0, 3.89, 8.47], [1.94, 5.83, 8.51], [0.0, 5.83, 10.48], [1.94, 3.89, 10.48], [0.01, 3.88, 12.39], [1.96, 5.83, 12.42], [0.05, 5.79, 14.36], [1.94, 3.88, 14.33], [-0.26, 3.82, 16.34], [1.97, 5.71, 16.34], [-3.88, 1.94, 6.68], [1.95, 7.77, 6.68], [0.0, 7.77, 8.47], [-1.94, 1.94, 8.51], [0.0, 9.71, 10.48], [1.94, 7.77, 10.48], [0.01, 7.77, 12.39], [-1.94, 1.93, 12.42], [-3.89, 1.94, 14.34], [1.95, 7.74, 14.4], [0.04, 7.52, 16.32], [-2.07, 1.91, 16.34], [-0.64, 1.94, 29.17], [-3.88, 11.65, 28.33], [2.6, 8.41, 26.65], [-4.53, 10.35, 25.79], [-0.65, 1.93, 24.11], [-3.88, 11.65, 23.26], [2.6, 8.41, 21.56], [-4.54, 10.36, 20.7], [1.94, 7.13, 18.98], [-3.88, 11.65, 18.31], [0.65, 4.53, 29.17], [-6.47, 6.47, 28.33], [0.01, 3.23, 26.65], [-7.12, 5.17, 25.79], [0.65, 4.52, 24.11], [-6.47, 6.47, 23.26], [0.01, 3.23, 21.56], [-7.12, 5.17, 20.7], [-0.64, 1.94, 18.99], [1.29, 2.58, 18.28], [1.95, 7.12, 29.17], [-5.18, 9.06, 28.33], [1.3, 5.82, 26.65], [-5.83, 7.76, 25.79], [1.95, 7.11, 24.11], [-5.18, 9.06, 23.26], [1.3, 5.83, 21.56], [-5.83, 7.76, 20.71], [0.69, 4.59, 19.03], [-5.17, 9.06, 18.27], [-5.82, 4.53, 29.17], [-1.29, 10.36, 28.33], [-2.58, 11.0, 26.65], [-1.94, 9.06, 25.79], [-5.83, 4.52, 24.11], [-1.29, 10.35, 23.26], [-2.59, 11.0, 21.56], [-1.97, 9.06, 20.72], [-3.24, 9.7, 18.99], [-5.18, 2.58, 18.28], [-4.53, 7.12, 29.17], [-3.88, 5.17, 28.33], [-5.18, 5.82, 26.65], [-4.53, 3.88, 25.79], [-4.53, 7.11, 24.11], [-3.88, 5.17, 23.26], [-5.18, 5.81, 21.56], [-4.53, 3.86, 20.72], [-5.82, 4.51, 18.99], [-3.85, 5.03, 18.32], [-3.23, 9.71, 29.17], [-2.58, 7.76, 28.33], [-3.88, 8.41, 26.65], [-3.24, 6.47, 25.79], [-3.24, 9.7, 24.11], [-2.59, 7.76, 23.26], [-3.89, 8.41, 21.56], [-3.24, 6.45, 20.71], [-4.57, 7.05, 19.03], [-2.73, 7.73, 18.32], [-3.23, 3.23, 29.17], [1.3, 9.06, 28.33], [0.01, 9.7, 26.65], [0.65, 7.76, 25.79], [-3.24, 3.23, 24.11], [1.3, 9.06, 23.26], [0.0, 9.71, 21.56], [0.65, 7.78, 20.72], [-0.69, 8.44, 19.03], [1.3, 9.06, 18.28], [-1.94, 5.82, 29.17], [-1.29, 3.88, 28.33], [-2.58, 4.52, 26.65], [-1.94, 2.58, 25.79], [-1.94, 5.82, 24.11], [-1.29, 3.88, 23.26], [-2.58, 4.53, 21.55], [-1.91, 2.58, 20.72], [-3.19, 3.2, 19.03], [-1.15, 3.91, 18.32], [-0.64, 8.41, 29.17], [0.01, 6.47, 28.33], [-1.29, 7.11, 26.65], [-0.65, 5.17, 25.79], [-0.65, 8.41, 24.11], [0.0, 6.47, 23.26], [-1.3, 7.11, 21.55], [-0.64, 5.18, 20.71], [-1.94, 5.82, 18.91], [-0.03, 6.61, 18.32]], "largest_force_eV_per_A": 0.028}, "run_times": ["structure search with the learned potential PET-MAD and D3 (150 atoms): 283 s on 16 vCPUs (AMD EPYC).", "r²SCAN+rVV10 relaxation of a slab in our DFT code, 5 runs (60 to 150 atoms): 49 to 425 s each on 16 vCPUs (AMD EPYC, Intel Xeon).", "r²SCAN+rVV10 single point of a slab in our DFT code, 5 runs (60 to 150 atoms): 44 to 429 s each on 16 vCPUs (AMD EPYC, Intel Xeon)."]}